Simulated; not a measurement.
{"subject": "Diffusion of one Sb adatom on bare θ-TaN(0001), ending in Ta", "series": ["Adatoms on bare θ-TaN(0001), ending in Ta, in which the adatom changes", "Sb adatoms on bare faces of compounds and semiconductors, in which the substrate changes"], "substrate": "The cell has Ta₄₈N₃₆ and one adatom, in 10.15 × 10.15 Å at 120°, and is 24.1 Å high. The slab was cut from the bulk crystal, with 7 atomic layers, and Ta outermost on both sides. The lowest 3 are held at the bulk's places. Its lattice constants are r²SCAN+rVV10's. θ-TaN has the structure of WC, and isn't the usual hexagonal phase, ε. Barrier films are mostly cubic or amorphous. The clean slab was relaxed in each semilocal method, also from one random shake, which found nothing lower by over 0.02 eV.", "method": {"rev-vdW-DF2": "Plane-wave PAW in the DFT code, with a cutoff of 510 eV (the middle of a smooth one), 3 × 3 k-points centred on Γ, Gaussian smearing of 0.15 eV extrapolated to zero, and a dipole correction. Sites and saddles were run without spin, unless a test of each found a lower magnetic state. Each site and saddle is converged to 0.03 eV/Å on DFT's own forces, and each saddle's DFT curvature along its path is negative or nearly zero, unless a doubt says otherwise. Forces had an SCF tolerance of 1e-6 eV an atom, which is looser than the default. Each energy had the default, and the program's search for lower electronic states. In a magnetic slab that search keeps the order of the slab's moments.", "r²SCAN+rVV10": "Converged in the same way in the same cell, with a cutoff of 510 eV. Its points began at rev-vdW-DF2's, and it had no search of its own for other sites or paths.", "RPBE": "Converged in the same way in the same cell, with a cutoff of 510 eV. Its points began at rev-vdW-DF2's, and it had no search of its own for other sites or paths.", "search": "The learned potential PET-MAD-S v1.6.0 and then PET-OMat-S v1.0.0, corrected to this case's 14 rev-vdW-DF2 points, proposed the structures. From 6 unlike places it found 1 site and traced 1 path between sites. Exchange with the surface's atoms isn't covered. Every energy here is DFT's, but which sites a saddle joins, and the stability of each point in other directions, rest on that corrected potential.", "left_out": "The energies have no zero-point or thermal part, and no spin–orbit coupling. The cell is neutral, and the surface has no defects but those named."}, "known_errors": ["Against 87 measured barriers on flat faces, mostly of metals, r²SCAN+rVV10's median error is 26% (0.08 eV), more often too high than too low, which misses our mark of 20%. Between cases that share an adatom or a substrate and differ by over 0.1 eV, it has the right order in 169 of 186 pairs, with a mean error of 47% of the mean difference. The measurements have errors too, and those of different laboratories sometimes differ severalfold. Only 9 of them aren't on metals (Ge(001), Si(001), TiO2(110), graphene), and there the median error is 31% (0.09 eV), or 26% in PBEsol.", "Against 26 measured adsorption energies of metal atoms, nearly all on metals, r²SCAN+rVV10's median error is 26% (0.53 eV; always guessing the measured median gives 15%), and it binds too strongly in 21. That misses our mark of 10%.", "A harder search from other starts, begun on another potential, was made for 19 random cases of this sort (4 slower ones, on the less symmetric faces above all, had not ended, and may do worse). It changed 1 of 18 barriers by over 0.03 eV (+0.12 eV), and 3 more had a value in only one of the searches. Rearranged structures are only met by chance, and it met one over 0.1 eV below the usual search's lowest in 4 of those cases. In one its lowest site was 0.1 eV (3%) lower.", "Thicker or wider slabs of this sort weren't tried with an adatom."], "meanings": "An adsorption energy is from the clean slab and the free atom, and is negative where the atom binds. A barrier for hopping is the highest saddle on the lowest route that was found from the adatom's lowest site to a copy of it, less that site's energy. A structure counts as rearranged, and not as a site, if an atom of the slab has left its place, or if the adatom lies over 2 Å below where it would touch the slab from above (by covalent radii).", "doubts": ["Some of these results are doubtful; see the notes after them."], "energies_eV": {"barrier for hopping, in the easiest direction": {"rev-vdW-DF2": 0.519, "r²SCAN+rVV10": 0.47, "RPBE": 0.465}, "adsorption energy": {"rev-vdW-DF2": -5.068, "r²SCAN+rVV10": -5.103, "RPBE": -4.388}}, "agreement_between_methods": ["The barrier for hopping spans 0.054 eV among these 3 methods, or 11% of their mean size.", "The adsorption energy spans 0.715 eV among these 3 methods, or 15% of their mean size.", "They agree on the sign of each energy that more than one of them gives."], "rates_per_second": {"about": "At 25, 100, 250 and 400 °C, for crossing one copy of that saddle from the site that its barrier counts from, by transition-state theory with no tunnelling or recrossing. Every method takes rev-vdW-DF2's prefactors, which treat the adatom alone, on a held slab, as a quantum harmonic oscillator. The prefactors haven't been checked against measurements, and an error of 0.1 eV in a barrier changes a rate 49-fold at 25 °C and 5.6-fold at 400 °C.", "hopping, in the easiest direction": {"prefactor": "2.2e12, 2.2e12, 2.2e12, 2.2e12 (from vibrations of 2.0, 2.0 and 4.8 THz at the site, and 1.8 and 4.9 THz across the saddle)", "rev-vdW-DF2": "3.8e3, 2.2e5, 2.2e7, 2.9e8", "r²SCAN+rVV10": "2.5e4, 1.0e6, 6.6e7, 6.7e8", "RPBE": "3.1e4, 1.2e6, 7.4e7, 7.4e8", "fastest_over_slowest": "8.2, 5.4, 3.3, 2.5"}}, "routes_in_rev-vdW-DF2": {"barrier for hopping, in the easiest direction": "Routes of this height span the whole plane. On the corrected potential one of them has 1 move, of 2.9 Å, and advances by (0.0, 2.9) Å."}, "sites_and_saddles_in_rev-vdW-DF2": {"lowest site": {"nearest_neighbours_A": "3 Ta at 2.83", "height_over_the_clean_slab's_outermost_atom_A": 2.24, "most_displaced_atom_of_the_slab": "Ta, by 0.06 Å", "adatom's_Bader_charge_e": -0.53, "adatom's_Hirshfeld_moment_muB": 0.0, "change_in_the_work_function_eV": -0.04, "atoms_around_the_adatom_A": "Sb 0.00 0.00 0.00; Ta -0.87 -1.51 -2.23; Ta 1.75 0.00 -2.23; Ta -0.87 1.51 -2.23; N 0.00 0.00 -3.67; Ta 1.68 -2.91 -2.23; Ta -3.36 0.00 -2.23; Ta 1.68 2.91 -2.23"}, "saddle of the hop": {"energy_over_the_lowest_site_eV": 0.519, "nearest_neighbours_A": "1 Ta at 2.74, 2 Ta at 2.94", "height_over_the_clean_slab's_outermost_atom_A": 2.3, "most_displaced_atom_of_the_slab": "Ta, by 0.04 Å", "adatom's_Bader_charge_e": -0.47, "adatom's_Hirshfeld_moment_muB": 0.0, "change_in_the_work_function_eV": -0.12, "adatom's_rough_share_of_the_motion_along_the_path": 0.93, "atoms_around_the_adatom_A": "Sb 0.00 0.00 0.00; Ta 0.73 1.27 -2.31; Ta -1.82 -0.25 -2.29; Ta 0.69 -1.71 -2.29; Ta -1.83 2.71 -2.30; Ta 3.26 -0.23 -2.30; N 1.56 -0.23 -3.76; N -0.98 1.23 -3.76"}}, "clean_surface": {"work_function_eV": {"rev-vdW-DF2": 5.22, "r²SCAN+rVV10": 5.22, "RPBE": 4.92}, "top_layer's_d_band_centre_from_the_Fermi_level_eV": {"rev-vdW-DF2": {"Ta": 1.27}}, "largest_Hirshfeld_moment_of_an_atom_muB": {"rev-vdW-DF2": 0.0, "r²SCAN+rVV10": 0.32, "RPBE": 0.0}}, "free_atom": {"moment_muB": {"rev-vdW-DF2": 3.0, "r²SCAN+rVV10": 3.0, "RPBE": 3.0}}, "notes_on_the_results": {"doubts": ["For the clean slab, the program warned in r²SCAN+rVV10 that a lower magnetic order may exist.", "For the clean slab, the program warned in r²SCAN+rVV10 that it couldn't confirm the electronic state as the lowest.", "The clean slab is magnetic in r²SCAN+rVV10 (up to 0.32 μB on an atom), but not in rev-vdW-DF2 and RPBE. That magnetism may be an error of the functional, which its values then carry."]}, "run_times": ["r²SCAN+rVV10 relaxation of a clean slab (84 atoms): 3,736 s on 16 vCPUs (AMD EPYC).", "rev-vdW-DF2 relaxation of a clean slab, 2 runs (84 atoms): 76 to 416 s each on 16 vCPUs (AMD EPYC).", "search for sites and paths on the learned potential PET-MAD-S v1.6.0 (85 atoms): 71 s on 8 vCPUs (AMD EPYC).", "rev-vdW-DF2 single points that steer the search in the DFT code, 2 runs (85 atoms): 118 to 289 s each on 16 vCPUs (Intel Xeon).", "search for sites and paths on the learned potential PET-OMat-S v1.0.0, corrected to the DFT points so far, 2 runs (85 atoms): 151 to 190 s each on 8 vCPUs (AMD EPYC).", "rev-vdW-DF2 points that settle a minimum, and its search for lower states, in the DFT code (85 atoms): 923 s on 16 vCPUs (Intel Xeon).", "rev-vdW-DF2 points that settle a saddle, and its search for lower states, in the DFT code (85 atoms): 1,015 s on 16 vCPUs (AMD EPYC).", "rev-vdW-DF2 single point of a clean slab, with the search for lower states, in the DFT code (84 atoms): 363 s on 16 vCPUs (AMD EPYC).", "rev-vdW-DF2 states of a free atom in the DFT code (1 atoms): 109 s on 8 vCPUs (Intel Xeon).", "rev-vdW-DF2 single points for the adatom's vibrations in the DFT code, 2 runs (85 atoms): 388 to 489 s each on 16 vCPUs (AMD EPYC).", "r²SCAN+rVV10 single point of a clean slab, with the search for lower states, in the DFT code (84 atoms): 2,567 s on 16 vCPUs (AMD EPYC).", "r²SCAN+rVV10 states of a free atom in the DFT code (1 atoms): 122 s on 8 vCPUs (AMD EPYC).", "r²SCAN+rVV10 points that settle a minimum, and its search for lower states, in the DFT code (85 atoms): 7,631 s on 16 vCPUs (Intel Xeon).", "r²SCAN+rVV10 points that settle a saddle, and its search for lower states, in the DFT code (85 atoms): 5,623 s on 16 vCPUs (AMD EPYC).", "RPBE relaxation of a clean slab, 2 runs (84 atoms): 134 to 441 s each on 16 vCPUs (AMD EPYC).", "RPBE single point of a clean slab, with the search for lower states, in the DFT code (84 atoms): 514 s on 16 vCPUs (AMD EPYC).", "RPBE states of a free atom in the DFT code (1 atoms): 24 s on 8 vCPUs (Intel Xeon).", "RPBE points that settle a minimum, and its search for lower states, in the DFT code (85 atoms): 788 s on 16 vCPUs (Intel Xeon).", "RPBE points that settle a saddle, and its search for lower states, in the DFT code (85 atoms): 1,356 s on 16 vCPUs (Intel Xeon)."]}